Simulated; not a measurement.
{"formula": "LaNiCu2", "space_group": "Cmcm", "property": "optical response and colour of a metal", "method": {"name": "r²SCAN", "program": "dft", "known_error": "In our tests on 21 metals, its reflectance near 633 nm missed the measured one by 4 percentage points in the median, but by 19 to 28 in copper, TiN and AuAl₂, and in an earlier test by 38 in VN."}, "notes": ["The spectrum is that of independent particles, without local fields or spin–orbit coupling. The free electrons' damping isn't calculated, but taken as 0.1 eV. The transitions between bands are smeared by 0.1 eV, and their lifetimes, which would smooth peaks and dips, are left out.", "A reflectance is a flat surface's at normal incidence, and the colour is that of its mirror reflection in daylight. They and ε are means over polarisations. The film is free-standing and has that mean ε, and the sunlight is AM1.5G. The sphere is far smaller than the wavelength, and a value for a range is a mean over photon energy.", "r²SCAN puts the filled d bands of Cu too high, so any transitions from them begin too low, in a true metal by some tenths of an eV. r²SCAN misplaces the f levels of La, so the transitions from or to them are unreliable.", "The lowest plasmon is taken as the first energy at which ε₁ rises through zero with an ε₂ under 2, or under 5 if that zero is sharp. The strongest peak of energy loss can lie far higher. Over 8 eV ε₁ often grazes zero, so the plasmon can be many eV wide, and another zero could have counted. Its energy hasn't been tested against measurement."], "caution": "The crystal's structure or ground state is in some doubt; see the notes after the results.", "structure": {"cell": {"a": 4.04, "b": 9.778, "c": 6.998}, "sites": [["La", "4c", 0, 0.0599, 0.25], ["Ni", "4c", 0, 0.7884, 0.25], ["Cu", "8f", 0, 0.3295, 0.0621]], "relaxed_in": "r²SCAN", "starting_structure": "a calculated one from the Alexandria database"}, "values": {"unscreened_plasma_energy_of_free_electrons_eV": 3.8, "least_unscreened_plasma_energy_over_polarisations_eV": 2.83, "polarisation_of_plasmon_and_onset": "along a", "lowest_plasmon_eV": 11.8, "interband_onset_eV": null, "reflectance_percent": {"450 nm": 48, "550 nm": 53, "633 nm": 53, "650 nm": 54}, "permittivity_at_633_nm": {"ε1": 0.42, "ε2": 17}, "interband_ε2": {"0.5 eV": 64, "0.75 eV": 52, "1 eV": 32, "1.25 eV": 24, "1.5 eV": 17, "2 eV": 17, "3 eV": 14, "5 eV": 6.3}, "colour_CIELAB": {"L*": 77, "a*": 0, "b*": 3, "C*": 3}, "sunlight_absorbed_by_an_opaque_piece_percent": 42, "daylight_through_a_10_nm_film_percent": 27, "width_of_hyperbolic_range_eV": 0.0, "absorption_of_a_small_sphere_in_water_um2_per_um3": {"400 to 700 nm": 17, "700 to 1350 nm": 5.9}, "mean_interband_ε2_from_800_to_2500_nm": 35}, "ground_state": {"method": "r²SCAN", "program": "dft", "energy_above_hull_meV_per_atom": 31, "magnetic_order": "none"}, "notes_on_the_results": {"notes": ["The free electrons' plasma energy is 3.80 eV (4.5 along a, 2.8 along b and 3.9 along c). The plasmon is given for light polarised along a, where the crystal conducts best. With the transitions between bands, the lowest plasmon lies at 11.80 eV, where that polarisation's ε₁ rises through zero and ε₂, with the free electrons' part, is 1.1.", "For light polarised along a, the ε₂ of the transitions between bands is already over 1 at 0.3 eV, the lowest energy that is looked at, so no onset is given. A clear window, in which it stays under 1 just above the plasmon, is looked for only where the plasmon lies under 5 eV.", "At 633 nm, by axis, ε is −5.9 + 15i along a, 8.6 + 23i along b and −1.4 + 13i along c. Depending on the polarisation, it reflects 58% along a, 52% along b and 49% along c, a contrast of 9 points.", "The absorption of a small sphere of it in water has no strong, clear peak between 0.5 and 5 eV, but rises to 84 μm² per μm³ by 5 eV. The sphere's plasmon needs ε₁ near −3.5 and a small ε₂.", "From 1.13 eV to 3.03 eV, ε₁ is negative for one polarisation and positive for another. But to count as hyperbolic it has to be larger in size than ε₂ in both, and no such range is 0.05 eV wide. Within that stretch it comes nearest at 1.57 eV, where ε is −10 + 16i along a, 11 + 18i along b and −7.6 + 16i along c.", "The remaining notes are on the crystal's structure and ground state.", "Another structure of this formula, one from Alexandria in space group P-1, lies 9 meV per atom below the crystal."]}, "run_times": {"this_property": ["r²SCAN single point with independent-particle optics (8 atoms, 480 k-points, 240-point k-mesh for the optics, 146 bands, k·p interpolation between the k-points): 3.6 min on 4 vCPUs (Intel Xeon)."]}}